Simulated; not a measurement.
{"material": "amorphous La₅₄Y₂₄Al₂₂ oxide", "nominal_atomic_percent": {"Al": 8.8, "La": 21.6, "O": 60.0, "Y": 9.6}, "how_its_cells_were_made": "The learned potential PET-MAD-S 1.6 cooled 6 melts of about 100 atoms (starting temperature 3800 to 4400 K) at 84 to 97 K/ps, with its pressure corrected to DFT's, to 45% of their starting temperature, and then to 300 K in a few ps. VASP, in r²SCAN+rVV10 without spin, then relaxed each glass's atoms and volume at 0 K. Springs kept the hot anions from pairing. So fast a quench leaves more disorder than a real glass has, and the composition may really crystallise or unmix.", "cell": "Number 1 of 6. One cell's values scatter about the glass's.", "atoms_in_the_cell": {"Al": 9, "La": 21, "O": 60, "Y": 10}, "structure": {"method": "A learned potential's quench, last relaxed in r²SCAN+rVV10 by our DFT code.", "cubic_cell_side_angstrom": 11.428, "positions_angstrom": {"Al": [[4.26, 5.98, 5.08], [1.81, 6.19, 7.01], [9.3, 1.1, 0.1], [10.29, 3.02, 9.78], [2.05, 2.48, 3.37], [4.25, 3.35, 4.24], [11.09, 8.48, 6.94], [0.35, 10.7, 5.0], [8.95, 3.34, 6.84]], "La": [[1.36, 9.4, 9.53], [1.16, 3.49, 0.62], [1.51, 3.05, 6.54], [10.75, 10.05, 1.56], [4.37, 7.79, 7.86], [3.19, 0.95, 9.72], [10.51, 5.57, 8.34], [10.4, 1.73, 3.7], [9.04, 4.32, 0.99], [5.04, 3.88, 7.4], [5.38, 2.88, 0.87], [7.11, 10.98, 1.6], [10.34, 0.32, 7.77], [5.53, 9.23, 4.6], [8.82, 8.69, 10.26], [6.87, 7.23, 1.85], [3.07, 11.07, 2.19], [3.56, 5.3, 10.2], [7.2, 0.87, 5.6], [10.99, 5.49, 4.12], [7.23, 4.55, 4.24]], "O": [[10.45, 2.51, 0.19], [2.9, 10.48, 11.25], [1.63, 6.24, 3.39], [3.37, 2.01, 7.52], [3.41, 10.13, 4.43], [5.07, 0.85, 1.81], [0.96, 0.21, 9.02], [9.48, 1.43, 9.68], [0.84, 9.27, 5.9], [0.52, 5.23, 6.33], [9.31, 3.8, 3.34], [0.75, 7.36, 7.86], [3.26, 3.54, 2.6], [8.25, 6.64, 0.1], [2.51, 8.36, 1.8], [0.73, 3.29, 4.19], [10.04, 10.81, 4.95], [7.64, 1.83, 0.29], [9.12, 10.77, 11.18], [4.94, 6.52, 0.53], [9.23, 2.09, 5.68], [10.4, 3.1, 7.87], [6.22, 9.05, 10.11], [5.82, 2.77, 4.88], [2.16, 5.62, 0.55], [8.51, 6.82, 8.65], [5.43, 6.0, 8.75], [5.37, 11.17, 6.2], [8.85, 4.12, 9.87], [3.61, 10.22, 8.12], [8.92, 4.99, 6.27], [0.87, 0.71, 5.89], [1.36, 1.49, 2.13], [7.34, 10.54, 3.98], [10.97, 8.03, 3.08], [5.51, 0.78, 9.63], [5.52, 9.25, 1.87], [2.99, 7.04, 6.02], [8.58, 9.03, 1.91], [7.81, 0.19, 7.83], [11.04, 5.2, 1.66], [3.13, 7.74, 9.84], [9.5, 0.62, 1.91], [2.72, 5.11, 8.04], [3.23, 2.96, 11.02], [3.47, 4.35, 5.55], [5.89, 3.71, 10.08], [9.8, 7.76, 6.02], [5.74, 5.86, 6.08], [6.35, 8.65, 6.9], [4.97, 4.98, 3.67], [10.5, 9.44, 8.3], [7.3, 3.04, 7.43], [6.94, 4.61, 1.86], [4.24, 7.36, 3.89], [0.23, 4.17, 9.9], [7.62, 7.21, 4.22], [3.17, 1.84, 4.55], [0.92, 10.47, 3.36], [11.2, 8.51, 11.21]], "Y": [[7.29, 2.0, 9.43], [0.68, 7.06, 1.28], [3.53, 5.98, 2.26], [4.34, 8.7, 0.01], [7.72, 6.97, 6.59], [5.99, 10.5, 8.34], [7.14, 5.58, 9.96], [3.24, 0.09, 6.22], [9.13, 8.9, 4.12], [2.04, 8.34, 4.05]]}}, "density": {"method": "The volume that VASP's r²SCAN+rVV10 gave after the learned potential's quench.", "known_error": "It was 4% from the measured density (root mean square) in 45 oxide glasses and dense films.", "g_per_cm3": 5.57}, "thermal_conductivity": {"method": "Calculated by the harmonic theory of Allen and Feldman, in r²SCAN+rVV10 without spin, by our plane-wave PAW DFT code. That relaxed the cell's atoms again at its volume, to 0.003 eV/Å, and found its force constants by perturbation theory, at 500 eV and Γ. They were interpolated to 4×4×4 wavevectors, with the long-ranged forces of the Born charges. A mode's diffusivity sums its couplings to the others by the heat flux, and we gave that sum's delta function a Gaussian's standard deviation of 0.96 meV, which is four spacings of the lower half of the modes. The modes have Bose–Einstein statistics, and the structure is frozen at every temperature. Anharmonicity, the long free paths of sound waves, any electrons' heat and a film's interfaces are left out.", "known_error": "It usually reads low, and it failed its check on films. For about 55 bulk oxide glasses at room temperature, it gave a median 0.8 of the measured value, and 0.65 to 1.1 for eight in ten. About a quarter of those were measured as diffusivities, which we multiplied by our own heat capacities. For 19 oxide and nitride films the median was 0.8 too, but that range was 0.5 to 1.6, and it predicted the changes between one laboratory's films no better than assuming none. In–Zn and In–Ga–Zn oxides read 0.45 to 0.75, and no oxide of Hf or Zr could be checked. Other temperatures are nearly unchecked, and the cold values can be much lower still, as Si₃N₄'s was at 100 K.", "at_300_k_w_per_m_k": 0.782, "along_x_y_and_z_at_300_k_w_per_m_k": [0.791, 0.781, 0.774], "by_temperature_w_per_m_k": {"100 K": 0.422, "150 K": 0.572, "200 K": 0.672, "250 K": 0.738, "300 K": 0.782, "400 K": 0.834, "500 K": 0.862, "600 K": 0.878}}, "dielectric_response": {"method": "Perturbation theory in r²SCAN+rVV10 by our DFT code, on a shifted 2×2×2 mesh, with the ions' part from the harmonic modes at Γ. One soft mode can dominate that part in a cell.", "known_error": "These weren't themselves checked against measurements. In 356 oxide cells both constants were a median 2% above those of a method in VASP, whose static constant erred by about 25% against measured oxides. That one was 1.6 to 1.8 times too high for five of nine films with much La or Zr, and only 0.4 to 0.6 of the four highest measured constants, those of Nb₂O₅, SrTa₂O₆, LaLuO₃ and a bismuth borate.", "electronic_dielectric_constant": 3.98, "static_dielectric_constant": 23.1, "mean_born_charges_e": {"Al": 2.68, "La": 4.06, "O": -2.43, "Y": 3.68}}, "run_times": ["r²SCAN+rVV10 relaxation, perturbation theory with a field and Allen–Feldman sums in our DFT code (100 atoms): 727 s on 16 vCPUs (AMD EPYC)."]}